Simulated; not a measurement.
{"series": "Ions by the loss of Cl from MCl(NiPr2), in the gas", "what_changes": "the central atom, M", "about": "These values are gathered from the members' own records, and the series may have further members that aren't given here. A pair of members is compared in the methods that have both. The methods disagree on it if two put it in opposite orders, each by more than any stated margin, and it's otherwise too close to tell if one is within that margin. Signs are counted likewise. A percentage is null where the mean size is within the margin. Agreement between methods doesn't show that they're right.", "quantities": [{"quantity": "the threshold at 0 K of dissociative attachment, with the electron on what is lost, in eV", "methods_and_checks": ["A threshold is the least energy that an electron has to bring for the parts at rest, with no barrier or resonance calculated, and a negative one means that the step gives out energy. Single points in PySCF, in a triple-zeta basis with diffuse functions (quadruple zeta for CCSD(T)), on ωB97X-D3(BJ) structures, with a shared spin–orbit shift and, unless the value is vertical, zero-point energy. A member may never have been made. Each ion has the lowest form that any start reached. Other isomers weren't searched for, and may lie lower. Thresholds of attachment aren't checked against measurements."], "members": [{"member": "e⁻ + MgCl(NiPr2) → Mg(NiPr2) + Cl⁻", "ωB97M-V": 1.45, "PBE0-D3(BJ)": 1.3, "r²SCAN-D4": 1.3, "B2GP-PLYP-D3(BJ)": 1.39}, {"member": "e⁻ + ZnCl(NiPr2) → Zn(NiPr2) + Cl⁻", "ωB97M-V": 1.12, "PBE0-D3(BJ)": 1.11, "r²SCAN-D4": 1.07, "B2GP-PLYP-D3(BJ)": 1.11}, {"member": "e⁻ + AlCl(NiPr2) → Al(NiPr2) + Cl⁻", "ωB97M-V": -0.4, "PBE0-D3(BJ)": -0.12, "r²SCAN-D4": 0.04, "B2GP-PLYP-D3(BJ)": -0.18, "CCSD(T)": -0.23}, {"member": "e⁻ + SeCl(NiPr2) → Se(NiPr2) + Cl⁻", "ωB97M-V": -1.07, "PBE0-D3(BJ)": -0.98, "r²SCAN-D4": -1.04, "B2GP-PLYP-D3(BJ)": -1.08, "CCSD(T)": -1.03}, {"member": "e⁻ + TeCl(NiPr2) → Te(NiPr2) + Cl⁻", "ωB97M-V": -0.84, "PBE0-D3(BJ)": -0.78, "r²SCAN-D4": -0.85, "B2GP-PLYP-D3(BJ)": -0.85, "CCSD(T)": -0.8}], "agreement": {"margin": 0.05, "all methods": {"on_each_member's_sign": {"agree": 4, "disagree": 0, "too_close_to_tell": 1}, "on_each_pair's_order": {"agree": 10, "disagree": 0}}, "PBE0-D3(BJ) against ωB97M-V": {"on_each_member's_sign": {"agree": 5, "disagree": 0}, "on_each_pair's_order": {"agree": 10, "disagree": 0}, "mean_difference": 0.054, "mean_absolute_difference_as_percent_of_the_mean_size": 12.1, "mean_absolute_difference_in_changes_between_members_as_percent_of_their_mean_size": 13.7}, "r²SCAN-D4 against ωB97M-V": {"on_each_member's_sign": {"agree": 4, "disagree": 0, "too_close_to_tell": 1}, "on_each_pair's_order": {"agree": 10, "disagree": 0}, "mean_difference": 0.052, "mean_absolute_difference_as_percent_of_the_mean_size": 13.9, "mean_absolute_difference_in_changes_between_members_as_percent_of_their_mean_size": 18.0}, "B2GP-PLYP-D3(BJ) against ωB97M-V": {"on_each_member's_sign": {"agree": 5, "disagree": 0}, "on_each_pair's_order": {"agree": 10, "disagree": 0}, "mean_difference": 0.026, "mean_absolute_difference_as_percent_of_the_mean_size": 6.4, "mean_absolute_difference_in_changes_between_members_as_percent_of_their_mean_size": 8.0}, "CCSD(T) against ωB97M-V": {"on_each_member's_sign": {"agree": 3, "disagree": 0}, "on_each_pair's_order": {"agree": 3, "disagree": 0}, "mean_difference": 0.0833, "mean_absolute_difference_as_percent_of_the_mean_size": 10.8, "mean_absolute_difference_in_changes_between_members_as_percent_of_their_mean_size": 19.4}}}, {"quantity": "the threshold at 0 K of dissociative ionisation, in eV", "methods_and_checks": ["A threshold is the least energy that an electron has to bring for the parts at rest, with no barrier or resonance calculated, and a negative one means that the step gives out energy. Single points in PySCF, in a triple-zeta basis with diffuse functions (quadruple zeta for CCSD(T)), on ωB97X-D3(BJ) structures, with a shared spin–orbit shift and, unless the value is vertical, zero-point energy. A member may never have been made. Each ion has the lowest form that any start reached. Other isomers weren't searched for, and may lie lower. The check that follows covers only the members that are marked as within it. On 16 measured thresholds of dissociative ionisation (of halomethanes, three hydrides and three carbonyls), ωB97M-V is off by a mean of 0.25 eV (2.1%), which passes the limit of 3% that was set beforehand, as do its trends."], "members": [{"member": "e⁻ + MgCl(NiPr2) → Mg(NiPr2)⁺ (rearranged) + Cl + 2 e⁻", "note": "Mg(NiPr2)⁺ has 1 new Mg–C contact at a bonding distance (2.39 Å). So this value isn't comparable with an intact ion's.", "ωB97M-V": 11.38, "PBE0-D3(BJ)": 11.32, "r²SCAN-D4": 11.37, "B2GP-PLYP-D3(BJ)": 11.33}, {"member": "e⁻ + ZnCl(NiPr2) → Zn(NiPr2)⁺ + Cl + 2 e⁻", "note": "In ωB97M-V the form found of Zn(NiPr2)⁺ lies 1.93 eV above Zn and NiPr2⁺ (rearranged), so it's at best metastable, and a loose complex of those would be lower. The singlet of Zn(NiPr2)⁺ lies too close to its triplet to be sure of its spin.", "ωB97M-V": 11.67, "PBE0-D3(BJ)": 11.44, "r²SCAN-D4": 11.45, "B2GP-PLYP-D3(BJ)": 11.57}, {"member": "e⁻ + AlCl(NiPr2) → Al(NiPr2)⁺ + Cl + 2 e⁻", "ωB97M-V": 10.66, "PBE0-D3(BJ)": 10.66, "r²SCAN-D4": 10.75, "B2GP-PLYP-D3(BJ)": 10.69, "CCSD(T)": 10.8}, {"member": "e⁻ + SeCl(NiPr2) → Se(NiPr2)⁺ + Cl + 2 e⁻", "ωB97M-V": 9.86, "PBE0-D3(BJ)": 9.89, "r²SCAN-D4": 9.83, "B2GP-PLYP-D3(BJ)": 9.64, "CCSD(T)": 9.69}, {"member": "e⁻ + TeCl(NiPr2) → Te(NiPr2)⁺ + Cl + 2 e⁻", "note": "The triplet of Te(NiPr2)⁺ lies too close to its singlet to be sure of its spin. In ωB97M-V, Te(NiPr2)⁺ is a mixture of spins (⟨S²⟩ is 0.26, against 0.00 for a pure singlet), and no energy is corrected for that.", "ωB97M-V": 9.91, "PBE0-D3(BJ)": 9.85, "r²SCAN-D4": 9.77, "B2GP-PLYP-D3(BJ)": 9.71, "CCSD(T)": 9.79}], "agreement": {"margin": 0.05, "all methods": {"on_each_member's_sign": {"agree": 5, "disagree": 0}, "on_each_pair's_order": {"agree": 9, "disagree": 1}}, "PBE0-D3(BJ) against ωB97M-V": {"on_each_member's_sign": {"agree": 5, "disagree": 0}, "on_each_pair's_order": {"agree": 9, "disagree": 0, "too_close_to_tell": 1}, "mean_difference": -0.064, "mean_absolute_difference_as_percent_of_the_mean_size": 0.7, "mean_absolute_difference_in_changes_between_members_as_percent_of_their_mean_size": 11.4}, "r²SCAN-D4 against ωB97M-V": {"on_each_member's_sign": {"agree": 5, "disagree": 0}, "on_each_pair's_order": {"agree": 9, "disagree": 0, "too_close_to_tell": 1}, "mean_difference": -0.062, "mean_absolute_difference_as_percent_of_the_mean_size": 0.9, "mean_absolute_difference_in_changes_between_members_as_percent_of_their_mean_size": 14.7}, "B2GP-PLYP-D3(BJ) against ωB97M-V": {"on_each_member's_sign": {"agree": 5, "disagree": 0}, "on_each_pair's_order": {"agree": 9, "disagree": 0, "too_close_to_tell": 1}, "mean_difference": -0.108, "mean_absolute_difference_as_percent_of_the_mean_size": 1.1, "mean_absolute_difference_in_changes_between_members_as_percent_of_their_mean_size": 12.8}, "CCSD(T) against ωB97M-V": {"on_each_member's_sign": {"agree": 3, "disagree": 0}, "on_each_pair's_order": {"agree": 2, "disagree": 0, "too_close_to_tell": 1}, "mean_difference": -0.05, "mean_absolute_difference_as_percent_of_the_mean_size": 1.4, "mean_absolute_difference_in_changes_between_members_as_percent_of_their_mean_size": 38.8}}}, {"quantity": "the threshold at 0 K of dissociative attachment, with the electron on what remains, in eV", "methods_and_checks": ["A threshold is the least energy that an electron has to bring for the parts at rest, with no barrier or resonance calculated, and a negative one means that the step gives out energy. Single points in PySCF, in a triple-zeta basis with diffuse functions (quadruple zeta for CCSD(T)), on ωB97X-D3(BJ) structures, with a shared spin–orbit shift and, unless the value is vertical, zero-point energy. A member may never have been made. Each ion has the lowest form that any start reached. Other isomers weren't searched for, and may lie lower. Thresholds of attachment aren't checked against measurements."], "members": [{"member": "e⁻ + MgCl(NiPr2) → Mg(NiPr2)⁻ + Cl", "ωB97M-V": 3.97, "PBE0-D3(BJ)": 3.86, "r²SCAN-D4": 4.0, "B2GP-PLYP-D3(BJ)": 3.97}, {"member": "e⁻ + ZnCl(NiPr2) → Zn(NiPr2)⁻ + Cl", "ωB97M-V": 3.38, "PBE0-D3(BJ)": 3.4, "r²SCAN-D4": 3.41, "B2GP-PLYP-D3(BJ)": 3.38}, {"member": "e⁻ + SeCl(NiPr2) → Se(NiPr2)⁻ + Cl", "ωB97M-V": 1.21, "PBE0-D3(BJ)": 1.33, "r²SCAN-D4": 1.34, "B2GP-PLYP-D3(BJ)": 1.21, "CCSD(T)": 1.13}, {"member": "e⁻ + TeCl(NiPr2) → Te(NiPr2)⁻ + Cl", "ωB97M-V": 1.22, "PBE0-D3(BJ)": 1.31, "r²SCAN-D4": 1.33, "B2GP-PLYP-D3(BJ)": 1.25, "CCSD(T)": 1.17}], "agreement": {"margin": 0.05, "all methods": {"on_each_member's_sign": {"agree": 4, "disagree": 0}, "on_each_pair's_order": {"agree": 5, "disagree": 0, "too_close_to_tell": 1}}, "PBE0-D3(BJ) against ωB97M-V": {"on_each_member's_sign": {"agree": 4, "disagree": 0}, "on_each_pair's_order": {"agree": 5, "disagree": 0, "too_close_to_tell": 1}, "mean_difference": 0.03, "mean_absolute_difference_as_percent_of_the_mean_size": 3.5, "mean_absolute_difference_in_changes_between_members_as_percent_of_their_mean_size": 7.3}, "r²SCAN-D4 against ωB97M-V": {"on_each_member's_sign": {"agree": 4, "disagree": 0}, "on_each_pair's_order": {"agree": 5, "disagree": 0, "too_close_to_tell": 1}, "mean_difference": 0.075, "mean_absolute_difference_as_percent_of_the_mean_size": 3.1, "mean_absolute_difference_in_changes_between_members_as_percent_of_their_mean_size": 3.6}, "B2GP-PLYP-D3(BJ) against ωB97M-V": {"on_each_member's_sign": {"agree": 4, "disagree": 0}, "on_each_pair's_order": {"agree": 5, "disagree": 0, "too_close_to_tell": 1}, "mean_difference": 0.0075, "mean_absolute_difference_as_percent_of_the_mean_size": 0.3, "mean_absolute_difference_in_changes_between_members_as_percent_of_their_mean_size": 0.9}, "CCSD(T) against ωB97M-V": {"on_each_member's_sign": {"agree": 2, "disagree": 0}, "on_each_pair's_order": {"agree": 0, "disagree": 0, "too_close_to_tell": 1}, "mean_difference": -0.065, "mean_absolute_difference_as_percent_of_the_mean_size": 5.3, "mean_absolute_difference_in_changes_between_members_as_percent_of_their_mean_size": null}}}]}